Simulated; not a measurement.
{"formula": "Na2DyWO4(PO4)", "space_group": "Ibca", "property": "lattice thermal conductivity", "of": {"temperature_K": 600}, "method": {"name": "the phonons' Boltzmann equation by relaxation times, with three-phonon and isotope scattering, and wave-like tunnelling between branches, on forces from r²SCAN", "program": "Our DFT code and phono3py 4.13, with our own scripts for the force constants", "known_error": "In our tests near 300 K, some in PBEsol, crystals that were too anharmonic for this method or had imaginary modes came out at 0.3 to 4 times the measured value."}, "notes": ["The crystal is taken as perfectly ordered, and any mixing of its elements on one kind of site, as in a solid solution, would usually lower the conductivity, and greatly if their masses differ widely.", "The 4f levels that are held in the core, which scatter phonons in a real crystal, are left out.", "Wavevectors q are in the reciprocal axes of the conventional cell.", "Our tests of these vibrations against measurement had no crystal with a partly filled 4f shell in the core.", "The values leave out spin–orbit coupling.", "The remaining notes are on the crystal's structure and ground state.", "Dy is calculated as trivalent, with its 4f electrons held in the core, so their moment and levels are left out. Its PAW file is pslibrary's, regenerated with an added f projector that was set by agreement with VASP.", "The gap in r²SCAN is usually too narrow, but the 4f levels that are left out, above all Pr's and Tb's, can really lie inside a wide gap, and make the real one narrower still.", "The ground state's values with spin–orbit coupling are our DFT code's without it, plus the changes that VASP finds in r²SCAN, since our DFT code can't add it with our PAW files that hold 4f electrons in the core."], "caution": "Some of these results are doubtful; see the notes after them.", "values": {"conductivity_W_per_m_K": null}, "structure": {"cell": {"a": 6.885, "b": 12.09, "c": 17.962}, "sites": [["Na", "16f", 0.0068, 0.0512, 0.1544], ["Dy", "8d", 0.25, 0.3212, 0], ["W", "8e", 0, 0.25, 0.3215], ["P", "8d", 0.25, 0.0684, 0], ["O", "16f", 0.0393, 0.1295, 0.7677], ["O", "16f", 0.0749, 0.1476, 0.0071], ["O", "16f", 0.21, 0.227, 0.3784], ["O", "16f", 0.2393, 0.0074, 0.5684]], "relaxed_in": "r²SCAN", "starting_structure": "a calculated one from the Materials Project"}, "ground_state": {"method": "r²SCAN", "program": "our DFT code", "energy_above_hull_meV_per_atom": 24, "magnetic_order_without_4f_moments": "none"}, "notes_on_the_results": {"notes": ["The conductivity isn't settled, since the fitted force constants give imaginary phonons, among them one of 21i cm⁻¹ at the zone-boundary point q = (0, 0, 1) (in the Brillouin zone of Ibca), with 39% of its kinetic energy on W, 33% on Na and 18% on O, so the crystal may be unstable at 0 K in this method, though the error from the fit or the k-points can be as large in a soft mode.", "With the imaginary modes simply left out, phono3py gives 0.76 W/(m K) at 600 K, as a mean over directions, with principal values from 0.71 to 0.82. That is by relaxation times and tunnelling, and without four-phonon scattering. It may be far off, and counts as no value. In our test in DFT, five real crystals with modes of up to 110i cm⁻¹ came out at 0.3 to 1.9 times their measured conductivities.", "Its harmonic spectrum, by frozen waves, leaves it unsettled whether any mode is imaginary. The lowest came out at 12i cm⁻¹ at q = (1/3, 0, 1)."]}, "run_times": {"this_property": ["Drawing of randomly displaced supercells: 3 s on 4 vCPUs (AMD EPYC).", "Our DFT code, r²SCAN single point, 40 runs: from 12 s (156 atoms, 1 k-point) to 3.6 min (260 atoms, 4 k-points) on 16 vCPUs, summing to 31 min.", "Our DFT code, r²SCAN DFPT permittivity and Born charges with their ground state (52 atoms, 16 k-points): 10 min on 16 vCPUs (Intel Xeon).", "phono3py, harmonic phonons, after a fit of force constants to given forces (52 atoms, 90 q-points): 4.4 min on 16 vCPUs (Intel Xeon).", "phono3py, phonon Boltzmann transport by relaxation times with three-phonon scattering, after a fit of force constants to given forces (52 atoms, 90 q-points): 8.0 min on 16 vCPUs (Intel Xeon).", "Together these used 14 vCPU-hours."]}}